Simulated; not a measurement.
{"formula": "NiSe2", "space_group": "Pa-3", "property": "sound speeds, the Debye temperature, and rough estimates of the thermal conductivity", "method": {"name": "Christoffel's equation for sound, starting from the crystal as relaxed in PBE+D3", "program": "dft", "run_in": "PBE+D3", "by_quantity": ["Debye temperature, longitudinal speed of sound, transverse speed of sound: PBE+D3, from the elastic constants"], "in_general": "The elastic constants, from strained cells in the ground state's own method, give the speeds and the Debye temperature. Cahill's model gives the conductivity of a glass, and Slack's formula a rough one for the crystal, with no scattering calculated and the anharmonicity guessed from Poisson's ratio. In our test on 51 measured crystals, with r²SCAN's elastic constants, Slack's was typically off by a factor of 2.6, either way. The ground state's own program gives the stresses. Our own scripts fit the elastic constants to them, and apply the published formulas."}, "caution": "Some of these results are doubtful; see the notes after them.", "structure": {"cell": {"a": 5.854}, "sites": [["Ni", "4a", 0, 0, 0], ["Se", "8c", 0.3737, 0.3737, 0.3737]], "relaxed_in": "PBE+D3", "starting_structure": "a measured one from the Crystallography Open Database"}, "values": {"longitudinal_sound_speed_of_a_polycrystal_in_km/s": 4.82, "shear_sound_speed_of_a_polycrystal_in_km/s": 2.55, "Debye_mean_of_the_sound_speeds_in_km/s": 2.85, "highest_sound_speed_in_any_direction_in_km/s": 4.87, "lowest_sound_speed_in_any_direction_in_km/s": 2.51, "acoustic_impedance_of_a_polycrystal_in_MRayl": 34.6, "Debye_temperature_from_the_elastic_constants_in_K": 332, "least_lattice_thermal_conductivity_at_300_K_by_Cahill's_model_in_W/(m_K)": 0.77, "lattice_thermal_conductivity_at_300_K_by_Slack's_formula_in_W/(m_K)": null}, "notes_on_the_results": {"notes": ["Sound, from the elastic constants by the DFT code's PBE+D3: in a polycrystal 4.82 km/s lengthwise and 2.55 in shear, from a bulk modulus of 104 GPa, a shear modulus of 46.8 GPa and a density of 7.17 g/cm³. Its acoustic impedance is 34.6 MRayl.", "The three waves' speeds in km/s are 4.87, 2.51 and 2.51 along a. Over all directions they range from 2.51 to 4.87.", "Debye temperature: 332 K, from a mean speed of 2.85 km/s, which is over the single crystal's directions and weights the slowest waves most.", "Cahill's model gives 0.77 W/(m K) at 300 K for the conductivity that its lattice would have as a glass, which is roughly the least that it could have.", "In PBE+D3 it is a metal, whose electrons carry and scatter heat, so Slack's estimate is left out."], "on_the_method": {"caveats": ["D3's coefficients change steeply with this crystal's size, which may have given it a false cell, energy, modulus or magnetic order."]}}, "run_times": {"this_calculation": ["PBE+D3 relaxation in a fixed cell for the elastic constants, 2 runs (12 atoms, 12×12×12 k-mesh, 4 steps): 4.2 min each on 16 vCPUs (Intel Xeon)."]}}